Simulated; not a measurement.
{"formula": "Y5Mg2Ni2", "space_group": "Cmce", "property": "orbital make-up of the electronic states", "method": {"name": "r²SCAN, with Löwdin's projections of the states", "program": "our DFT code", "known_error": "In our tests on 61 crystals, our DFT code and VASP agreed within 0.05 eV on a centre and 1 point on a share nine times in ten, but another choice of orbitals often changes a share by 10 to 60% of itself, and typically moves a centre by 0.1 eV, or by 0.3 for an early metal's d and 0.7 for a metal's p."}, "notes": ["Our DFT code projects the states on free atoms' orbitals, made orthogonal by Löwdin's method, and our own script averages over energy, so counts and shares are approximate.", "A shell's centre is the mean energy of the middle 80% of its filled states, over all its element's atoms, and its marks are the means around their 10% and 90% points. Its count includes its share of the bonds, so a formally empty shell has one too.", "Energies are from the Fermi level, and states are counted down to −12 eV, or −17 for Y 4d. A shell may have gaps between its marks, so its centre is a mean and needn't be a level. Weight in a distant band can pull a mark far out, and the centre too.", "Densities of states are of both spins, and are converged to about 5%, except beside narrow peaks and in dips. Those at the Fermi level are averaged over about 0.1 eV, so beside a steep edge they take in its tail.", "The rest of the states lies in shells that aren't named, such as most elements' outer s, or in no orbital, as between the atoms. Most metals' empty p shells aren't projected on, so their neighbours' counts and shares take in part of that weight.", "The d shell of Y is wide enough to take in part of the neighbours' states, so its weight in the filled states and at the Fermi level can be too high."], "values": {"filled_shells": {"Y 4d": {"electrons_per_atom": 2.2, "centre_eV": -1.53, "lower_mark_eV": -3.1, "upper_mark_eV": -0.2}, "Ni 3d": {"electrons_per_atom": 8.9, "centre_eV": -2.1, "lower_mark_eV": -2.7, "upper_mark_eV": -1.3}}, "states_at_the_fermi_level_per_eV_per_atom": 0.78, "mean_states_per_eV_per_atom_in_ranges_from_the_fermi_level": {"−1.5 to 0 eV": 0.77, "−0.3 to 0 eV": 0.88, "0 to 0.3 eV": 0.92, "0 to 1.5 eV": 1.11}, "shares_at_the_fermi_level_percent": {"Y 4d": 67, "Ni 3d": 10, "the rest": 23}, "states_at_the_fermi_level_per_eV_per_atom_of_its_element": {"Y 4d": 0.94, "Ni 3d": 0.34}}, "structure": {"cell": {"a": 17.24, "b": 7.427, "c": 7.203}, "sites": [["Y", "4a", 0, 0, 0], ["Y", "16g", 0.1137, 0.1873, 0.321], ["Mg", "8d", 0.2299, 0, 0], ["Ni", "8f", 0, 0.1194, 0.6125]], "relaxed_in": "r²SCAN", "starting_structure": "a calculated one from the Alexandria database"}, "ground_state": {"method": "r²SCAN", "program": "our DFT code", "energy_above_hull_meV_per_atom": 94, "magnetic_order": "none"}, "notes_on_the_results": {"notes": ["Within 1.5 eV of the Fermi level the density of states, per eV and atom and averaged over about 0.1 eV, is highest (1.31) at +0.70 eV. Within 1.5 eV of the Fermi level it is lowest (0.51) at −0.95 eV."]}, "run_times": {"this_property": ["Our DFT code, r²SCAN single point with density of states (18 atoms, 5×5×5 k-mesh, 900-point k-mesh for the density of states): 1.7 min on 16 vCPUs (Intel Xeon)."]}}